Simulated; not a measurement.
{"series": "The Σ25 (430)[001] symmetric tilt boundary in bcc crystals", "what_changes": "the crystal", "about": "These values are gathered from the members' own records, and the series may have further members that aren't given here. A pair of members is compared in the methods that have both. The methods disagree on it if two put it in opposite orders, each by more than any stated margin, and it's otherwise too close to tell if one is within that margin. Signs are counted likewise. A percentage is null where the mean size is within the margin. Agreement between methods doesn't show that they're right.", "quantities": [{"quantity": "the boundary's energy, in J/m²", "methods_and_checks": [{"for": ["Mo", "Nb", "W"], "about": "DFT at 0 K in the DFT code, on the lowest form that a search with potentials found, but for any that was set aside. r²SCAN relaxed it, and PBEsol and RPBE are single points, scaled to their own bulk volumes. The parted faces keep the boundary's repeat, with no larger reconstruction, and may keep part of the boundary. This sort missed its lab check, of clean boundaries in metals. The median of three of our higher-energy boundaries stood for a polycrystal. The energies were measured hot, and ours are at 0 K. Works of separation are unchecked."}, {"for": ["V"], "about": "DFT at 0 K in the DFT code, on the lowest form that a search with potentials found, but for any that was set aside. The parted faces keep the boundary's repeat, with no larger reconstruction, and may keep part of the boundary. This sort missed its lab check, of clean boundaries in metals. The median of three of our higher-energy boundaries stood for a polycrystal. The energies were measured hot, and ours are at 0 K. Works of separation are unchecked."}], "members": [{"member": "Mo", "r²SCAN": 1.665, "PBEsol": 1.629, "RPBE": 1.5}, {"member": "Nb", "note": "With all its atoms free, the cleaved cell's thin grains or its second boundary changed, and r²SCAN's work of separation was 3.88 J/m². So the half of it around that boundary was held, which can leave the work a few per cent high. The grains are distorted even in their middles (an atom's neighbours lie up to 0.13 Å from their places), so the two boundaries interact. ", "r²SCAN": 0.705, "PBEsol": 0.775, "RPBE": 0.701}, {"member": "V"}, {"member": "W", "r²SCAN": 2.173, "PBEsol": 2.07, "RPBE": 1.944}]}, {"quantity": "the work of separation, in J/m²", "methods_and_checks": [{"for": ["Mo", "Nb", "W"], "about": "DFT at 0 K in the DFT code, on the lowest form that a search with potentials found, but for any that was set aside. r²SCAN relaxed it, and PBEsol and RPBE are single points, scaled to their own bulk volumes. The parted faces keep the boundary's repeat, with no larger reconstruction, and may keep part of the boundary. This sort missed its lab check, of clean boundaries in metals. The median of three of our higher-energy boundaries stood for a polycrystal. The energies were measured hot, and ours are at 0 K. Works of separation are unchecked."}, {"for": ["V"], "about": "DFT at 0 K in the DFT code, on the lowest form that a search with potentials found, but for any that was set aside. The parted faces keep the boundary's repeat, with no larger reconstruction, and may keep part of the boundary. This sort missed its lab check, of clean boundaries in metals. The median of three of our higher-energy boundaries stood for a polycrystal. The energies were measured hot, and ours are at 0 K. Works of separation are unchecked."}], "members": [{"member": "Mo", "r²SCAN": 4.78, "PBEsol": 5.04, "RPBE": 4.12}, {"member": "Nb", "note": "With all its atoms free, the cleaved cell's thin grains or its second boundary changed, and r²SCAN's work of separation was 3.88 J/m². So the half of it around that boundary was held, which can leave the work a few per cent high. The grains are distorted even in their middles (an atom's neighbours lie up to 0.13 Å from their places), so the two boundaries interact. ", "r²SCAN": 3.91, "PBEsol": 4.09, "RPBE": 3.35}, {"member": "V"}, {"member": "W", "r²SCAN": 5.46, "PBEsol": 5.63, "RPBE": 4.75}]}, {"quantity": "the excess volume, in Å³/Å²", "methods_and_checks": [{"for": ["Mo", "Nb", "W"], "about": "DFT at 0 K in the DFT code, on the lowest form that a search with potentials found, but for any that was set aside. r²SCAN relaxed it, and PBEsol and RPBE are single points, scaled to their own bulk volumes. The parted faces keep the boundary's repeat, with no larger reconstruction, and may keep part of the boundary. This sort missed its lab check, of clean boundaries in metals. The median of three of our higher-energy boundaries stood for a polycrystal. The energies were measured hot, and ours are at 0 K. Works of separation are unchecked."}, {"for": ["V"], "about": "DFT at 0 K in the DFT code, on the lowest form that a search with potentials found, but for any that was set aside. The parted faces keep the boundary's repeat, with no larger reconstruction, and may keep part of the boundary. This sort missed its lab check, of clean boundaries in metals. The median of three of our higher-energy boundaries stood for a polycrystal. The energies were measured hot, and ours are at 0 K. Works of separation are unchecked."}], "members": [{"member": "Mo", "r²SCAN": 0.16}, {"member": "Nb", "note": "With all its atoms free, the cleaved cell's thin grains or its second boundary changed, and r²SCAN's work of separation was 3.88 J/m². So the half of it around that boundary was held, which can leave the work a few per cent high. The grains are distorted even in their middles (an atom's neighbours lie up to 0.13 Å from their places), so the two boundaries interact. ", "r²SCAN": 0.13}, {"member": "V"}, {"member": "W", "r²SCAN": 0.19}]}]}